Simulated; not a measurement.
{"formula": "MgAg8In2", "space_group": "C2/m", "property": "relaxed structure and formation energy", "method": {"name": "r²SCAN", "program": "dft", "known_error": "On alloys and other crystals with few anions or none in our tests, it missed measured formation enthalpies by 0.05 eV per atom and volumes by 1.5% on average. Its competing phases and elements may have used any of our builds. Put on one zero, their energies agreed within 0.13 meV per atom in nine of ten, but about one magnetic run in fifty ended in another state."}, "notes": ["A learned potential took the relaxation's first steps, and DFT finished it. No distortion of lower symmetry was looked for, except any that an order of spins or orbitals brings, so the crystal may be unstable against one.", "The hull is built from a list of measured and predicted phases of these elements, in the same method. Most of those were relaxed by a learned potential and then loosely by DFT, which in a few left the potential's cell as it was.", "In our tests the cohesive energies of 22 transition metals missed by 0.4 eV per atom on average, and a compound carries its elements' errors in proportion.", "The states at the Fermi level are averaged over about 0.1 eV.", "A label such as Ag1 counts that element's sites, in the structure's order.", "The formation energy is relative to hcp Mg, fcc Ag and tetragonal In.", "Our list of phases has no other structure of this formula, so none was compared."], "structure": {"cell": {"a": 15.136, "b": 4.126, "c": 6.69, "beta": 106.38}, "sites": [["Mg", "2a", 0, 0, 0], ["Ag", "4i", 0.0884, 0, 0.4526], ["Ag", "4i", 0.178, 0, 0.9152], ["Ag", "4i", 0.3658, 0, 0.8163], ["Ag", "4i", 0.4566, 0, 0.2699], ["In", "4i", 0.2771, 0, 0.3499]], "relaxed_in": "r²SCAN", "before_relaxation": {"source": "a calculated one from the Alexandria database", "space_group": "C2/m", "cell": {"a": 15.172, "b": 4.253, "c": 6.665, "beta": 106.17}, "sites": [["Mg", "2a", 0, 0, 0], ["Ag", "4i", 0.089, 0, 0.4517], ["Ag", "4i", 0.1782, 0, 0.9133], ["Ag", "4i", 0.365, 0, 0.8175], ["Ag", "4i", 0.4572, 0, 0.2699], ["In", "4i", 0.2772, 0, 0.3527]]}}, "values": {"formation_energy_eV_per_atom": -0.073, "energy_above_hull_meV_per_atom": 12, "cohesive_energy_eV_per_atom": 2.75, "band_gap_eV": 0.0, "states_at_fermi_level_per_eV_per_atom": 0.26, "unenhanced_sommerfeld_coefficient_mJ_per_K2_per_mol_of_atoms": 0.61, "density_g_per_cm3": 9.25, "volume_Å3_per_atom": 18.22, "magnetic_order": "none", "dimensions_of_bonding": 3, "is_polar": false, "nearest_neighbours_Å": {"Ag–In": 2.87, "Ag–Ag": 2.89, "Mg–Ag": 2.91}, "neighbours": {"Mg": "12 Ag (6 at 2.91, 4 at 2.94 and 2 at 2.95 Å) [cuboctahedron]", "Ag1": "8 Ag at 2.89 to 3.01 Å, 3 In (2 at 2.94 and 1 at 3.12 Å) and 1 Mg at 2.95 Å [cuboctahedron]", "Ag2": "3 In (1 at 2.87 and 2 at 2.92 Å), 1 Mg at 2.91 Å and 8 Ag at 2.92 to 3.09 Å [cuboctahedron]", "Ag3": "7 Ag at 2.90 to 3.09 Å, 2 Mg at 2.91 Å and 3 In (2 at 2.97 and 1 at 3.03 Å) [cuboctahedron]", "Ag4": "9 Ag at 2.89 to 2.99 Å, 1 In at 2.91 Å and 2 Mg at 2.94 Å [cuboctahedron]", "In": "10 Ag at 2.87 to 3.12 Å and 2 In at 3.14 Å [cuboctahedron]"}, "lowest_mixture_of_other_formulas": [{"formula": "Ag3In", "space_group": "Pmmn", "share_of_atoms": 0.636, "formation_energy_eV_per_atom": -0.054, "structure_is_by_analogy": true}, {"formula": "MgAg3", "space_group": "Cmcm", "share_of_atoms": 0.227, "formation_energy_eV_per_atom": -0.13, "structure_is_by_analogy": true}, {"formula": "Mg3Ag7In2", "space_group": "I4/mmm", "share_of_atoms": 0.136, "formation_energy_eV_per_atom": -0.15, "structure_is_from": "Alexandria"}], "energy_above_that_mixture_meV_per_atom": 12}, "notes_on_the_results": {"notes": ["The relaxed crystal is itself among the listed phases, one from Alexandria.", "No lower state came from starting with parallel spins."]}, "run_times": {"relaxation_and_ground_state": ["The learned potential PET-MAD, first guess at the structure, which DFT may not use (11 atoms): 11 s on 4 vCPUs (Intel Xeon).", "r²SCAN single point, 2 runs (11 atoms): 13 s (48 k-points, spin-polarised) and 14 s (200 k-points, light settings) on 4 vCPUs (AMD EPYC).", "r²SCAN single point, 3 runs (11 atoms): from 8 s (200 k-points, spin-polarised, light settings) to 12 s (450 k-points) on 16 vCPUs (AMD EPYC), summing to 31 s.", "r²SCAN relaxation, 2 runs (11 atoms, 6 steps): 13 s (200 k-points) and 26 s (450 k-points) on 16 vCPUs (AMD EPYC).", "r²SCAN single point with band energies (11 atoms, 225 k-points, bands at 333 k-points): 24 s on 16 vCPUs (AMD EPYC).", "Together these used 28 vCPU-minutes."]}}